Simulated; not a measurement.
{"formula": "Ca3InP3", "space_group": "Pnma", "property": "orbital make-up of the electronic states", "method": {"name": "r²SCAN, with Löwdin's projections of the states", "program": "our DFT code", "known_error": "In our tests on 61 crystals, our DFT code and VASP agreed within 0.05 eV on a centre and 1 point on a share nine times in ten, but another choice of orbitals often changes a share by 10 to 60% of itself, and typically moves a centre by 0.1 eV, or by 0.3 for an early metal's d and 0.7 for a metal's p."}, "notes": ["Our DFT code projects the states on free atoms' orbitals, made orthogonal by Löwdin's method, and our own script averages over energy, so counts and shares are approximate.", "A shell's centre is the mean energy of the middle 80% of its filled states, over all its element's atoms, and its marks are the means around their 10% and 90% points. Its count includes its share of the bonds, so a formally empty shell has one too.", "Energies are from the valence-band top, and states are counted down to −17 eV. A shell may have gaps between its marks, so its centre is a mean and needn't be a level. Weight in a distant band can pull a mark far out, and the centre too.", "The shares of the highest filled and the lowest empty state are means over any states that are degenerate with them. Those within 0.3 eV can differ, since a flatter band nearby can outweigh that state.", "The rest of the states lies in shells that aren't named, such as most elements' outer s, or in no orbital, as between the atoms. Most metals' empty p shells aren't projected on, so their neighbours' counts and shares take in part of that weight.", "The empty d shell of Ca is projected on for the shares, and not for the counts.", "The d shell of Ca is wide enough to take in part of the neighbours' states, so its weight in the filled states can be too high.", "These states are calculated without spin–orbit coupling, which would split In 5p.", "The remaining notes are on the crystal's structure and ground state.", "The gap in r²SCAN is typically 20 to 30% too narrow, by our tests."], "structure": {"cell": {"a": 12.064, "b": 4.145, "c": 13.512}, "sites": [["Ca", "4c", 0.0665, 0.25, 0.1016], ["Ca", "4c", 0.2698, 0.25, 0.2896], ["Ca", "4c", 0.3471, 0.25, 0.0053], ["In", "4c", 0.0508, 0.25, 0.7], ["P", "4c", 0.0511, 0.25, 0.367], ["P", "4c", 0.1028, 0.25, 0.8865], ["P", "4c", 0.2526, 0.25, 0.6287]], "relaxed_in": "r²SCAN", "starting_structure": "a calculated one from the Materials Project"}, "values": {"filled_shells": {"In 5s": {"electrons_per_atom": 1.0, "centre_eV": -6.63, "lower_mark_eV": -10.7, "upper_mark_eV": -4.4}, "In 5p": {"electrons_per_atom": 2.0, "centre_eV": null, "lower_mark_eV": null, "upper_mark_eV": -1.8}, "P 3p": {"electrons_per_atom": 4.6, "centre_eV": -1.78, "lower_mark_eV": -3.8, "upper_mark_eV": -0.7}}, "shares_within_0.3_eV_of_the_valence_band_top_percent": {"P 3p": 85, "Ca 3d": 11, "In 5p": 1, "the rest": 3}, "shares_within_0.3_eV_of_the_conduction_band_bottom_percent": {"Ca 3d": 47, "In 5p": 13, "In 5s": 12, "P 3p": 10, "the rest": 19}, "shares_of_the_highest_filled_state_percent": {"P 3p": 90, "Ca 3d": 8, "the rest": 2}, "shares_of_the_lowest_empty_state_percent": {"Ca 3d": 53, "In 5p": 14, "In 5s": 9, "P 3p": 7, "the rest": 17}}, "ground_state": {"method": "r²SCAN", "program": "our DFT code", "energy_above_hull_meV_per_atom": 0, "magnetic_order": "none"}, "notes_on_the_results": {"notes": ["Part of In 5p lies far down, among the s bands, which pull its lower mark down to −9.8 eV, and can pull its centre too, which comes out at −4.70 eV, so neither is given as a value."]}, "run_times": {"this_property": ["Our DFT code, r²SCAN single point with density of states, 2 runs (28 atoms, 54 k-points, 280-point k-mesh for the density of states): 52 to 65 s each on 16 vCPUs (AMD EPYC).", "Of these, the runs added for the analysis of the shells (methods run: r²SCAN) used 17 vCPU-minutes.", "Of these, the runs added for the analysis of the band edges (methods run: r²SCAN) used 14 vCPU-minutes.", "A calculation may also rest on runs that weren't added for it."]}}